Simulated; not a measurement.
{"formula": "Gd2Mo3O12", "space_group": "P-42_1m", "property": "effective masses", "method": {"name": "r²SCAN without spin–orbit coupling or phonons, as the bare bands' conductivity masses, averaged over each edge's carriers at 300 K", "program": "The DFT code and BoltzTraP2 26.3.1"}, "notes": ["A carrier's mass is the harmonic mean over directions.", "The distance to the next band is the least at one k-point, among the states within 0.1 eV of the edge.", "The masses are averaged over magnetic domains.", "Spin–orbit coupling on its heavy atoms can change the masses markedly.", "The moments are held in their order, which a real crystal may have lost at 300 K. Another order, even of nearly the same energy, can halve or double a heavy mass.", "Values are capped at 50 mₑ. A heavier mass is only rough, and the interpolation's noise can make it far too light.", "Coordinates of k are in the reciprocal axes of the conventional cell.", "The remaining notes are on the crystal's structure and ground state.", "A real form can lie above another if it is made at high pressure or temperature. DFT can also misrank two forms, as r²SCAN puts rutile above anatase, and hcp Co above bcc.", "In a wide-gap oxide of Ti, V, Nb, Ta, Mo or W, the gap in r²SCAN is typically 0 to 15% below the measured edge of absorption, by our tests.", "r²SCAN can choose the wrong magnetic order, or give one to a crystal that really has none."], "caution": "Some of these results are doubtful; see the notes after them.", "values": {"electron_mass_mₑ": 2.3, "electron_masses_by_direction_mₑ": {"in the ab plane": 2.5, "along c": 2.0}, "electron_density_of_states_mass_mₑ": 2.1, "effective_density_of_conduction_states_at_300_K_per_cm3": 7.4e+19, "conduction_bottom_at": "Γ", "distance_to_the_next_conduction_band_of_its_spin_eV": 0.22, "hole_mass_mₑ": 49, "hole_masses_by_direction_mₑ": {"in the ab plane": 36, "along c": "over 50"}, "hole_density_of_states_mass_mₑ": 28, "effective_density_of_valence_states_at_300_K_per_cm3": 3.7e+21, "valence_top_at": "near k = (0.33, 0.33, 0.44)", "distance_to_the_next_valence_band_of_its_spin_eV": 0.0}, "structure": {"cell": {"a": 7.436, "c": 10.67}, "sites": [["Gd", "4e", 0.1874, 0.6874, 0.2616], ["Mo", "2a", 0, 0, 0], ["Mo", "4e", 0.2075, 0.7075, 0.6445], ["O", "4e", 0.1952, 0.6952, 0.4807], ["O", "4e", 0.3725, 0.8725, 0.6899], ["O", "8f", 0.0021, 0.2255, 0.7038], ["O", "8f", 0.0404, 0.8113, 0.0958]], "relaxed_in": "r²SCAN", "starting_structure": "a calculated one from the Materials Project"}, "ground_state": {"method": "r²SCAN", "program": "dft", "energy_above_hull_meV_per_atom": 10, "magnetic_order": "antiferromagnetic", "kind_of_order_is_decided_in_this_method": false}, "notes_on_the_results": {"notes": ["Holes, whose edge lies at a point near k = (0.33, 0.33, 0.44): 36.4 mₑ in the ab plane and 170 along c, with a harmonic mean of 49.2. Their density-of-states mass, with all bands and valleys, is 27.9 mₑ. At the edge's own wavevector, the next band of its spin lies 0.03 eV lower. Among the states within 0.1 eV of the edge, that vertical distance falls to zero.", "The conduction bottom may be gadolinium's empty 4f level, as it chiefly was in 13 of the 29 crystals with Gd and a gap over 4 eV whose edges we analysed. The electrons' masses then depend strongly on where that level falls, and in one repeat a second code's was nearly three times as heavy.", "The remaining notes are on the crystal's structure and ground state.", "The crystal lies 10 meV per atom above another structure of this formula, a measured one (COD 4002087) in space group C2/c.", "The magnetic order is undecided, since the lowest states are too close to rank with confidence."], "on_the_method": {"known_error": "We have no test on magnets or on bands as narrow as its holes', whose masses depend strongly on the functional, and whose real carriers often hop as small polarons."}}, "run_times": {"this_property": ["r²SCAN single point with band energies, 8 runs (34 atoms, 64 k-points, spin-polarised): from 2.5 min (bands at 33 k-points) to 14 min (bands at 229 k-points) on 16 vCPUs, summing to 64 min.", "BoltzTraP2, band interpolation and Boltzmann transport (34 atoms, 32 bands, 334 irreducible k-points): 10 s on 4 vCPUs (AMD EPYC).", "Together these used 17 vCPU-hours."]}}